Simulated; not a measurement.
{"material": "amorphous Al₀.₇Tm₀.₃O₁.₅ on monolayer WSe₂", "family": "amorphous insulators on monolayer channels", "design": {"channel": "WSe2", "host": "Al", "guest": "Tm", "share": 0.3, "nitrogen": 0}, "what": "one periodic stack of amorphous Al₀.₇Tm₀.₃O₁.₅ and monolayer WSe₂, with two interfaces", "formula": "Al38Tm16W12H8O85Se24", "method": "A stack is periodic, with one perfect trigonal prismatic sheet of 12 formula units between the two faces of a film of the insulator. The film was melted and quenched alone by the learned potential PET-MAD, with every mass set to 25 u, and four hydrogens on each face, which extra anions balance (two H₂O in an oxide). Restraints kept it within 21 Å, the anions apart, and each hydrogen on an anion near its face. That potential, with D3's dispersion, laid the sheet on the film and set the stack's height. Then r²SCAN+rVV10 relaxed its atoms for up to about eight steps at Γ, and r²SCAN at one other k-point lined up the sheet and the film's middle by the potentials at their atoms. The insulator's edges are medians over 6 cells of the glass alone, which PET-MAD quenched and r²SCAN relaxed. They are from PBE0 with 1/ε∞ of exact exchange, in one snapshot of PET-MAD's zero-point and 300 K vibrations. The sheet is cut from the 2H crystal, as r²SCAN+rVV10 relaxes that. Its edges are the free sheet's in HSE06, each moved as spin–orbit coupling moves r²SCAN's. The code is our DFT code, but for the crystal, the spin–orbit shifts and the glass's ε∞, which are VASP's.", "check_against_measurements": {"summary": "This method failed its check, against 20 barriers for holes by photoemission on MoS₂ and WS₂ of one or more layers. A change of insulator was 1.31 eV off (root mean square), where 0.5 was allowed and predicting no change gives 1.28. The values were 1.0 eV off, and the worst, one each of TiO₂ and ZnO, 2.5 eV. Three changes of channel on silica were 0.95 eV off, against 0.57. Six conduction edges by internal photoemission were from 0.4 eV too low to 1.4 eV too high. These figures are from before hydrogen was tethered to the anions in the melt. The channel's gap, which the barrier for electrons subtracts, is unchecked, as are the density, the permittivity and the bonds.", "properties": {}}, "known_limit": "Where our DFT code holds a lanthanide's 4f shell in the core, it uses pslibrary's PAW files with an added f projector. That projector was set by agreement with VASP, so a repeat in VASP isn't wholly independent.", "caveats": ["The barriers rest on the dipoles of the film's faces, which the potential and the assumed amount of hydrogen set, and the standard errors leave that out. The potential feels no long-range field, and nothing keeps a film unpolarised. So a stack's barriers are for the film's middle, between faces whose own can differ by 2 eV. An insulator that is grown on a sheet may meet it quite differently, and its screening of the sheet's gap isn't included.", "A stack has a gap if r²SCAN gives it over 0.3 eV at its one k-point. The others are averaged in, and the mean is unsound if they are the majority.", "The learned potential treated Tm as Lu. DFT has Tm with its 4f shell in the core, so the edges leave out any 4f levels.", "By our own rule, a cell is partly crystallised if its cations' strongest Bragg peak is over half a perfect crystal's. Glassy ones have 0.15 to 0.4 of it, and some lie between.", "The hybrid's gaps of these glasses can miss those of real films by about 2 eV either way. Silica's is 9.9 eV against a measured 8.9 (Afanas'ev and Stesmans, 2000).", "The quick quench leaves defects in some films, such as molecules of water, or silicon with under four anions."], "this_stack": {"electron_barrier_ev": 1.659, "hole_barrier_ev": 3.13, "r2scan_gap_at_one_k_point_ev": 2.291}, "mean_of_all_stacks": {"electron_barrier_ev": 1.728, "hole_barrier_ev": 3.062, "percent_with_a_gap": 100.0}, "partly_crystallised": false, "strongest_bragg_peak_of_the_cations": 0.2, "closest_pair_across_without_hydrogen": {"atoms": "Se–O", "angstrom": 2.9}, "hydrogens_on_no_anion": 0, "oxygens_with_two_or_more_hydrogens": 1, "quench_ps": 15.0, "structure_from_learned_potential": {"lattice_angstrom": [[11.424, 0.0, 0.0], [-5.712, 9.894, 0.0], [0.0, 0.0, 26.906]], "sites_fractional": [["W", 0.1441, 0.6743, 0.0525], ["Se", 0.8109, 0.3409, 0.9902], ["Se", 0.8102, 0.3409, 0.1141], ["W", 0.3111, 0.0071, 0.0524], ["Se", 0.9772, 0.6736, 0.9903], ["Se", 0.976, 0.6739, 0.1135], ["W", 0.1436, 0.1758, 0.0522], ["Se", 0.8101, 0.8408, 0.9897], ["Se", 0.8078, 0.8416, 0.1118], ["W", 0.3103, 0.5089, 0.0529], ["Se", 0.9782, 0.1758, 0.99], ["Se", 0.976, 0.1736, 0.1138], ["W", 0.477, 0.8413, 0.0519], ["Se", 0.144, 0.5079, 0.9907], ["Se", 0.143, 0.5076, 0.1146], ["W", 0.4775, 0.3422, 0.0525], ["Se", 0.1442, 0.0083, 0.9908], ["Se", 0.143, 0.0074, 0.1131], ["W", 0.6419, 0.6735, 0.0513], ["Se", 0.3109, 0.3433, 0.9915], ["Se", 0.31, 0.3411, 0.1144], ["W", 0.8094, 0.009, 0.051], ["Se", 0.4754, 0.6738, 0.9898], ["Se", 0.4778, 0.6757, 0.1141], ["W", 0.6449, 0.1739, 0.0522], ["Se", 0.3099, 0.8406, 0.9904], ["Se", 0.3108, 0.8414, 0.1143], ["W", 0.8096, 0.507, 0.052], ["Se", 0.4785, 0.175, 0.9913], ["Se", 0.4775, 0.1743, 0.114], ["W", 0.976, 0.8403, 0.0515], ["Se", 0.643, 0.5066, 0.9899], ["Se", 0.6439, 0.5088, 0.1139], ["W", 0.977, 0.341, 0.0524], ["Se", 0.6428, 0.0077, 0.9891], ["Se", 0.644, 0.0076, 0.114], ["O", 0.9066, 0.942, 0.293], ["Tm", 0.236, 0.3675, 0.7432], ["O", 0.6401, 0.8987, 0.5545], ["O", 0.0582, 0.2479, 0.3062], ["Al", 0.9084, 0.6434, 0.5432], ["O", 0.3691, 0.306, 0.2854], ["Tm", 0.3944, 0.1326, 0.2974], ["O", 0.5315, 0.6598, 0.8458], ["O", 0.5787, 0.2586, 0.4519], ["O", 0.1761, 0.0596, 0.62], ["O", 0.9224, 0.4974, 0.5567], ["O", 0.9072, 0.691, 0.3046], ["O", 0.087, 0.3074, 0.6797], ["Al", 0.2411, 0.7608, 0.29], ["Al", 0.296, 0.4004, 0.42], ["Al", 0.96, 0.1306, 0.7987], ["O", 0.6265, 0.8498, 0.7492], ["Tm", 0.5759, 0.8473, 0.8236], ["Al", 0.2146, 0.8757, 0.7109], ["O", 0.1038, 0.9561, 0.4712], ["O", 0.7968, 0.1312, 0.2682], ["O", 0.3479, 0.0258, 0.4356], ["Al", 0.6733, 0.3145, 0.8156], ["O", 0.0609, 0.7886, 0.5606], ["O", 0.8216, 0.5503, 0.3927], ["O", 0.836, 0.3504, 0.8275], ["O", 0.3921, 0.8509, 0.8], ["O", 0.8235, 0.268, 0.3657], ["O", 0.2552, 0.9071, 0.3189], ["Al", 0.7688, 0.2469, 0.2972], ["Al", 0.272, 0.2017, 0.839], ["Al", 0.4128, 0.1998, 0.4311], ["Al", 0.4092, 0.0198, 0.787], ["Al", 0.9828, 0.4203, 0.791], ["Al", 0.6132, 0.4531, 0.7188], ["O", 0.8442, 0.0391, 0.366], ["O", 0.1055, 0.7279, 0.2474], ["O", 0.9545, 0.0489, 0.4651], ["Tm", 0.7199, 0.375, 0.5968], ["Al", 0.0782, 0.8776, 0.6156], ["O", 0.7396, 0.797, 0.4648], ["Al", 0.2087, 0.246, 0.3151], ["O", 0.6129, 0.3142, 0.6674], ["O", 0.7, 0.1367, 0.7321], ["O", 0.8342, 0.3056, 0.6427], ["O", 0.7018, 0.7295, 0.3655], ["Tm", 0.0741, 0.9001, 0.2738], ["O", 0.2376, 0.7358, 0.7171], ["Al", 0.2757, 0.6801, 0.7722], ["O", 0.3697, 0.0286, 0.7217], ["O", 0.8918, 0.4212, 0.2877], ["O", 0.1057, 0.3363, 0.4157], ["O", 0.7964, 0.0537, 0.8309], ["Tm", 0.2105, 0.8524, 0.4986], ["O", 0.0868, 0.8809, 0.7415], ["O", 0.9082, 0.0468, 0.7414], ["O", 0.4012, 0.7631, 0.6308], ["Al", 0.5244, 0.7626, 0.5937], ["O", 0.0448, 0.3032, 0.7893], ["Al", 0.9003, 0.0952, 0.3019], ["O", 0.1885, 0.8376, 0.6465], ["Al", 0.0996, 0.4442, 0.4666], ["O", 0.9382, 0.8379, 0.2068], ["O", 0.4342, 0.3963, 0.7021], ["O", 0.7675, 0.0076, 0.6606], ["Al", 0.003, 0.3974, 0.6705], ["Al", 0.4586, 0.4055, 0.3419], ["Al", 0.9208, 0.8612, 0.4582], ["O", 0.505, 0.7403, 0.4534], ["Al", 0.2437, 0.7143, 0.6526], ["O", 0.9536, 0.859, 0.3928], ["O", 0.3972, 0.7916, 0.2726], ["O", 0.6288, 0.4779, 0.3277], ["O", 0.7124, 0.5955, 0.6832], ["Al", 0.1287, 0.119, 0.4727], ["O", 0.1291, 0.5713, 0.8012], ["O", 0.2843, 0.4901, 0.4743], ["O", 0.3365, 0.2199, 0.898], ["O", 0.3949, 0.8494, 0.5052], ["O", 0.1263, 0.6119, 0.3241], ["Tm", 0.7465, 0.0898, 0.5958], ["O", 0.0956, 0.105, 0.8175], ["O", 0.1062, 0.5539, 0.6338], ["O", 0.1535, 0.4045, 0.573], ["O", 0.9991, 0.4834, 0.4287], ["O", 0.3945, 0.3005, 0.5932], ["Al", 0.0449, 0.2426, 0.5476], ["O", 0.3514, 0.5891, 0.7446], ["O", 0.3345, 0.0569, 0.5343], ["Al", 0.0841, 0.5168, 0.5677], ["O", 0.447, 0.2543, 0.3698], ["O", 0.7662, 0.596, 0.5808], ["O", 0.1302, 0.7541, 0.4262], ["Al", 0.7429, 0.0053, 0.7232], ["O", 0.9209, 0.8499, 0.6356], ["Tm", 0.3776, 0.2063, 0.6731], ["Tm", 0.6731, 0.3372, 0.3783], ["O", 0.5688, 0.1335, 0.811], ["O", 0.9434, 0.1288, 0.5899], ["O", 0.1711, 0.6039, 0.512], ["Tm", 0.175, 0.9306, 0.3887], ["O", 0.9799, 0.2969, 0.5005], ["Tm", 0.9977, 0.0836, 0.6649], ["Tm", 0.8693, 0.1619, 0.4303], ["O", 0.2954, 0.0765, 0.8072], ["Al", 0.6439, 0.8771, 0.4883], ["Al", 0.1501, 0.0363, 0.7673], ["O", 0.2961, 0.3939, 0.354], ["Tm", 0.0392, 0.4101, 0.3508], ["Al", 0.9656, 0.6178, 0.4307], ["Al", 0.771, 0.6232, 0.346], ["O", 0.5883, 0.3982, 0.8483], ["Al", 0.9855, 0.5963, 0.2862], ["O", 0.1756, 0.2022, 0.532], ["O", 0.9254, 0.4114, 0.7257], ["Al", 0.6004, 0.6771, 0.4224], ["Al", 0.8484, 0.8919, 0.3553], ["O", 0.257, 0.0428, 0.2333], ["Al", 0.762, 0.697, 0.6312], ["O", 0.6151, 0.7134, 0.6317], ["O", 0.4353, 0.6383, 0.5482], ["Al", 0.7469, 0.3041, 0.7059], ["O", 0.6827, 0.0379, 0.4671], ["Al", 0.2759, 0.1438, 0.5677], ["O", 0.1939, 0.157, 0.7187], ["Al", 0.3606, 0.6789, 0.4964], ["O", 0.6445, 0.1877, 0.5617], ["O", 0.6754, 0.364, 0.7537], ["O", 0.6062, 0.2147, 0.3077], ["Tm", 0.5473, 0.6577, 0.7109], ["O", 0.2828, 0.2421, 0.4441], ["Al", 0.5123, 0.5074, 0.8223], ["O", 0.4867, 0.5037, 0.4113], ["O", 0.5995, 0.5564, 0.7669], ["Tm", 0.5243, 0.0768, 0.4985], ["Tm", 0.342, 0.4312, 0.5521], ["O", 0.1772, 0.0819, 0.3314], ["O", 0.3446, 0.3641, 0.8135], ["O", 0.9081, 0.6887, 0.4802], ["H", 0.929, 0.7644, 0.1859], ["H", 0.4154, 0.7388, 0.2496], ["H", 0.8504, 0.8173, 0.219], ["H", 0.263, 0.0881, 0.2025], ["H", 0.7843, 0.1289, 0.8414], ["H", 0.5299, 0.3431, 0.8754], ["H", 0.3214, 0.1399, 0.915], ["H", 0.6511, 0.131, 0.7645]]}, "structure_after_r2scan": {"lattice_angstrom": [[11.424, 0.0, 0.0], [-5.712, 9.894, 0.0], [0.0, 0.0, 26.906]], "sites_fractional": [["W", 0.1396, 0.7098, 0.0479], ["Se", 0.8049, 0.3755, 0.9859], ["Se", 0.8065, 0.3775, 0.1106], ["W", 0.305, 0.0425, 0.0485], ["Se", 0.9716, 0.709, 0.9859], ["Se", 0.9712, 0.708, 0.1091], ["W", 0.1388, 0.2105, 0.0479], ["Se", 0.8047, 0.8764, 0.9853], ["Se", 0.8027, 0.8763, 0.109], ["W", 0.3046, 0.5429, 0.048], ["Se", 0.9724, 0.2108, 0.9856], ["Se", 0.9716, 0.2098, 0.1099], ["W", 0.4717, 0.8769, 0.0481], ["Se", 0.1387, 0.5432, 0.9856], ["Se", 0.1387, 0.5433, 0.1103], ["W", 0.4716, 0.3771, 0.0483], ["Se", 0.1372, 0.042, 0.9866], ["Se", 0.1373, 0.0429, 0.1099], ["W", 0.6376, 0.7093, 0.0472], ["Se", 0.3056, 0.3772, 0.9859], ["Se", 0.3046, 0.3765, 0.1103], ["W", 0.805, 0.0436, 0.0475], ["Se", 0.4707, 0.71, 0.9856], ["Se", 0.4718, 0.7098, 0.1098], ["W", 0.6407, 0.2097, 0.0491], ["Se", 0.3053, 0.877, 0.9859], ["Se", 0.3051, 0.876, 0.1106], ["W", 0.8038, 0.5416, 0.0477], ["Se", 0.4758, 0.2105, 0.988], ["Se", 0.4721, 0.21, 0.1107], ["W", 0.9704, 0.8757, 0.0479], ["Se", 0.6374, 0.542, 0.9854], ["Se", 0.6386, 0.5441, 0.11], ["W", 0.9722, 0.3772, 0.048], ["Se", 0.6382, 0.0436, 0.9858], ["Se", 0.6391, 0.0421, 0.1106], ["O", 0.9072, 0.9341, 0.2945], ["Tm", 0.2368, 0.3575, 0.7443], ["O", 0.6419, 0.8886, 0.5562], ["O", 0.0594, 0.2394, 0.3079], ["Al", 0.9103, 0.6334, 0.5443], ["O", 0.3694, 0.2957, 0.2857], ["Tm", 0.3951, 0.1222, 0.296], ["O", 0.5315, 0.6502, 0.8469], ["O", 0.5792, 0.2498, 0.4528], ["O", 0.1775, 0.0497, 0.6215], ["O", 0.9237, 0.4873, 0.5584], ["O", 0.9089, 0.6847, 0.3052], ["O", 0.0879, 0.2983, 0.6812], ["Al", 0.2407, 0.7518, 0.2879], ["Al", 0.2988, 0.3913, 0.4211], ["Al", 0.9604, 0.1223, 0.8], ["O", 0.6277, 0.8406, 0.7508], ["Tm", 0.578, 0.8395, 0.8255], ["Al", 0.2147, 0.8649, 0.7128], ["O", 0.1059, 0.9465, 0.4728], ["O", 0.798, 0.1219, 0.2695], ["O", 0.3493, 0.0161, 0.4366], ["Al", 0.6749, 0.3061, 0.8177], ["O", 0.0616, 0.7788, 0.5623], ["O", 0.8254, 0.5418, 0.3929], ["O", 0.8378, 0.3429, 0.8297], ["O", 0.3928, 0.8418, 0.8015], ["O", 0.8253, 0.2594, 0.3662], ["O", 0.2571, 0.8987, 0.3173], ["Al", 0.7707, 0.239, 0.2976], ["Al", 0.2712, 0.1929, 0.8403], ["Al", 0.4139, 0.1898, 0.4313], ["Al", 0.4105, 0.0113, 0.789], ["Al", 0.984, 0.4118, 0.7929], ["Al", 0.6147, 0.4434, 0.7206], ["O", 0.8465, 0.0306, 0.3679], ["O", 0.1029, 0.7197, 0.2466], ["O", 0.9572, 0.0409, 0.466], ["Tm", 0.7189, 0.366, 0.5983], ["Al", 0.0796, 0.8676, 0.6172], ["O", 0.743, 0.7875, 0.4665], ["Al", 0.2094, 0.236, 0.3159], ["O", 0.6127, 0.3016, 0.6696], ["O", 0.7009, 0.1269, 0.7338], ["O", 0.8349, 0.2966, 0.6442], ["O", 0.7046, 0.7207, 0.3672], ["Tm", 0.0732, 0.892, 0.2722], ["O", 0.2378, 0.725, 0.7187], ["Al", 0.2762, 0.6705, 0.774], ["O", 0.3695, 0.0185, 0.7238], ["O", 0.892, 0.4135, 0.2884], ["O", 0.1088, 0.3281, 0.4167], ["O", 0.7969, 0.0447, 0.8322], ["Tm", 0.2103, 0.8405, 0.4995], ["O", 0.0874, 0.8716, 0.743], ["O", 0.9091, 0.039, 0.7427], ["O", 0.4026, 0.7526, 0.6325], ["Al", 0.526, 0.7529, 0.5953], ["O", 0.0464, 0.295, 0.7908], ["Al", 0.9011, 0.0869, 0.3039], ["O", 0.19, 0.8278, 0.6483], ["Al", 0.1028, 0.4355, 0.4677], ["O", 0.9365, 0.8522, 0.2061], ["O", 0.4355, 0.3871, 0.7034], ["O", 0.7697, 0.9988, 0.6618], ["Al", 0.0036, 0.388, 0.6721], ["Al", 0.4596, 0.3945, 0.3417], ["Al", 0.9239, 0.8529, 0.4594], ["O", 0.5084, 0.7309, 0.455], ["Al", 0.2448, 0.7045, 0.6542], ["O", 0.9571, 0.8517, 0.3941], ["O", 0.3941, 0.7773, 0.2693], ["O", 0.6303, 0.4685, 0.3291], ["O", 0.7144, 0.5836, 0.684], ["Al", 0.1308, 0.1093, 0.4739], ["O", 0.1294, 0.5637, 0.8035], ["O", 0.2869, 0.4816, 0.4756], ["O", 0.3275, 0.2083, 0.9004], ["O", 0.3978, 0.841, 0.5056], ["O", 0.1268, 0.6051, 0.3234], ["Tm", 0.7496, 0.0821, 0.5968], ["O", 0.096, 0.0961, 0.8183], ["O", 0.1072, 0.5439, 0.6352], ["O", 0.1582, 0.3969, 0.5741], ["O", 0.0022, 0.4741, 0.4295], ["O", 0.3981, 0.2893, 0.5941], ["Al", 0.0491, 0.2345, 0.5493], ["O", 0.3522, 0.5796, 0.7466], ["O", 0.3357, 0.0451, 0.5359], ["Al", 0.086, 0.5071, 0.5689], ["O", 0.4475, 0.2427, 0.3698], ["O", 0.7674, 0.5878, 0.5814], ["O", 0.1324, 0.7449, 0.4264], ["Al", 0.7436, 0.9956, 0.7243], ["O", 0.9224, 0.8405, 0.6374], ["Tm", 0.3792, 0.1965, 0.6742], ["Tm", 0.674, 0.3282, 0.3786], ["O", 0.5696, 0.1253, 0.8132], ["O", 0.9479, 0.121, 0.5918], ["O", 0.1735, 0.596, 0.5135], ["Tm", 0.178, 0.9213, 0.3884], ["O", 0.9838, 0.2892, 0.5024], ["Tm", 0.9994, 0.0737, 0.6662], ["Tm", 0.8721, 0.155, 0.4317], ["O", 0.2963, 0.0676, 0.8092], ["Al", 0.647, 0.8674, 0.49], ["Al", 0.1515, 0.027, 0.7687], ["O", 0.2989, 0.3831, 0.3552], ["Tm", 0.0409, 0.4039, 0.3515], ["Al", 0.9684, 0.6083, 0.4314], ["Al", 0.7728, 0.6144, 0.3467], ["O", 0.5893, 0.3894, 0.85], ["Al", 0.985, 0.5886, 0.2858], ["O", 0.1785, 0.1927, 0.5333], ["O", 0.9264, 0.4015, 0.7275], ["Al", 0.6035, 0.6674, 0.4239], ["Al", 0.851, 0.8837, 0.3568], ["O", 0.2565, 0.035, 0.2314], ["Al", 0.7634, 0.6871, 0.6325], ["O", 0.6163, 0.7031, 0.6333], ["O", 0.4365, 0.6293, 0.5497], ["Al", 0.7479, 0.2943, 0.7077], ["O", 0.6868, 0.0293, 0.4698], ["Al", 0.2775, 0.1327, 0.5689], ["O", 0.1953, 0.1476, 0.72], ["Al", 0.3633, 0.6706, 0.4975], ["O", 0.6449, 0.1788, 0.5632], ["O", 0.6771, 0.355, 0.7557], ["O", 0.608, 0.2069, 0.3079], ["Tm", 0.5482, 0.6476, 0.7125], ["O", 0.2848, 0.2322, 0.4453], ["Al", 0.5136, 0.498, 0.8238], ["O", 0.4895, 0.4939, 0.4136], ["O", 0.6007, 0.5471, 0.7683], ["Tm", 0.5253, 0.0674, 0.4994], ["Tm", 0.3462, 0.4216, 0.5519], ["O", 0.1781, 0.0709, 0.3304], ["O", 0.3459, 0.3549, 0.8145], ["O", 0.9125, 0.6787, 0.4812], ["H", 0.914, 0.7808, 0.1821], ["H", 0.4104, 0.7291, 0.2438], ["H", 0.8548, 0.8468, 0.219], ["H", 0.2635, 0.0828, 0.2012], ["H", 0.7842, 0.1196, 0.8428], ["H", 0.5325, 0.336, 0.8776], ["H", 0.3202, 0.1262, 0.913], ["H", 0.6524, 0.121, 0.7661]]}, "definitions": "The barrier for holes is the channel's valence edge less the insulator's, and that for electrons is the insulator's conduction edge less the channel's. By our own rule, the glass's valence edge passes over one filled level for every 20 anions, which in oxides usually puts it 0.2 to 0.7 eV under the highest, and with nitrogen can put it further. Its conduction edge passes over up to as many empty levels that are spread over fewer than ten atoms.", "run_times": ["r²SCAN and HSE06 on the channel in our DFT code, 2 runs (3 to 12 atoms): 24 to 45 s each on 16 vCPUs (AMD EPYC, Intel Xeon).", "melt, quench and vibrations of the glass with PET-MAD, 6 runs (115 atoms): 1,409 to 2,331 s each on 4 vCPUs (AMD EPYC, Intel Xeon).", "r²SCAN relaxation of the glass in our DFT code, 6 runs (115 atoms): 147 to 387 s each on 16 vCPUs (AMD EPYC).", "levels of the glass in our DFT code, once with HSE06 and twice with dielectric-dependent PBE0, 6 runs (115 atoms): 240 to 818 s each on 16 vCPUs (AMD EPYC, Intel Xeon).", "melt and quench of the film with PET-MAD, 16 runs (147 atoms): 2,008 to 3,224 s each on 4 vCPUs (AMD EPYC).", "relaxation of the sheet on the film with PET-MAD and D3, 16 runs (183 atoms): 405 to 736 s each on 4 vCPUs (AMD EPYC, Intel Xeon).", "r²SCAN+rVV10 relaxation of the stack in our DFT code, 16 runs (183 atoms): 72 to 157 s each on 16 vCPUs (AMD EPYC)."]}